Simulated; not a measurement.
{"material": "amorphous SiO₂/largely crystalline HfO₂ with an oxide layer of 50% In and 50% Li, at 3.6×10¹⁴ cations/cm²", "family": "thinner and thicker dipole layers between amorphous silica and largely crystalline hafnia", "design": {"dopant": "Li", "codopant": "In", "share": 50, "cations": 4}, "added_cations_1e14_per_cm2": {"In": 1.81, "Li": 1.81}, "method": "Learned potentials made this structure. NEP89 quenched the two films, and PET-MAD relaxed them, and then, with every mass set to 25 u, melted the middle of the stack at 5000 K, held it at 3200 K for 4.5 ps, cooled it to 1400 K in 9 ps and then to 100 K, and relaxed it. r²SCAN at 500 eV (PAW, Γ point, dipole correction) then relaxed it for up to 12 steps, towards 0.12 eV/Å. Atoms tagged 0 stayed where the potentials put them, and those tagged 2 moved as one body. The undoped stacks' and crystalline oxides' values were calculated beforehand in the DFT code, with the same PAW files. A threshold shift is the vacuum step of a blank, which is the same stack with a layer of HfO₂, less this stack's. The blank's layer has as many cations as this one. What HSE06 adds to the blank is taken from a blank with eight. No cell was tested for whether bonds still join the silica to the hafnia.", "check_against_measurements": "At this dose the method failed its check. With La, Al and Y, mean shifts from the blank were 0.165 V off, where predicting no shift gives 0.166, though the three came out in the measured order. From the stack with no layer, which wasn't the check's zero, they were 0.05 V off. The measured values were interpolated or scaled from other doses, and the other elements and quantities are unchecked at this one. No measured shift was compared for In. No measured shift was compared for Li.", "limits": "There is no silicon channel, gate metal or fixed charge, and the layer was put at the interface by hand. The potentials have no explicit long-range electrostatics. PET-MAD's energies favour large dipoles more than r²SCAN's do, so it probably exaggerates differences between layers. The slab's free faces can set its gap. The melt's height is fixed by an assumed volume for each oxide, which the added thickness mostly repeats.", "note": "This is one small glass. Its step scatters from glass to glass by 0.6 to 1.2 V, depending on the layer, so only the mean of many is a prediction. A state's shares are as the DFT code divides it among the atoms, and another division would give other shares.", "zero_of_the_shifts": "The blank only adds HfO₂ to HfO₂, which should shift nothing, yet its vacuum step lies 0.21 ± 0.05 V from that of the stack with no layer, for an unknown cause. So the zero of these shifts is unsure by about that much, and those from the blank were mostly more negative than the measured ones.", "threshold_shift_of_all_cells_V": {"mean": -0.477, "standard_error": 0.083, "cells": 128, "mean_from_the_stack_with_no_layer": -0.264}, "r2SCAN": {"vacuum_step_hafnia_less_silica_eV": -1.768, "slab_gap_eV": 2.832, "highest_filled_state_shares": {"Si": 0.05, "O": 0.93, "Hf": 0.0, "In": 0.0, "Li": 0.02}, "lowest_empty_state_shares": {"Si": 0.03, "O": 0.53, "Hf": 0.06, "In": 0.37, "Li": 0.01}, "threshold_shift_V": 0.19, "largest_force_left_eV_per_angstrom": 0.075, "dopants": {"In": {"effective_coordination_number": 4.28, "oxygen_bond_angstrom": 2.099, "share_of_its_oxygens_on_Si": 0.62, "share_of_its_oxygens_on_Hf": 0.62}, "Li": {"effective_coordination_number": 1.94, "oxygen_bond_angstrom": 1.841, "share_of_its_oxygens_on_Si": 1.0, "share_of_its_oxygens_on_Hf": 0.25}}, "Si_O_Si_bridges": 43, "oxygens_on_one_Si": 10, "O_O_bonds": 0}, "structure_from_the_learned_potentials": {"cell_angstrom": [10.5, 10.5, 27.0], "elements": "Si O O O O Si O Si O O O O O O O O Si O O O O Si Si O Si Si Si Si O O O O O O O O O Si O O O Si Si O O O Si O Si Si Si Si O O Si O O O O O O O Si Si O O Si Si O Si O O O O O O O Hf O O O O O O Hf Hf Hf Hf Hf Hf Hf O O Hf Hf Hf Hf Hf Hf Hf Hf Hf Hf O O O O O Hf O O O Hf O O Hf O O O O O O O O O O O O O Hf O O Hf O O O O O Hf O O O O O O In O In O O Li Li", "tags": "00000110011001011111111110001000100000011011111001110100100101001111111022111212111212111222212111111221221221112122111222122212221122221112211211111111", "positions_angstrom": [[9.438, 1.567, 7.181], [3.667, 6.087, 7.341], [10.252, 8.343, 5.561], [7.912, 2.169, 7.334], [0.241, 3.894, 8.462], [1.145, 7.448, 10.905], [6.287, 6.406, 14.424], [0.986, 3.529, 7.089], [6.335, 0.138, 7.096], [4.551, 5.038, 12.881], [4.341, 0.02, 10.708], [3.45, 8.221, 8.864], [4.907, 9.695, 5.204], [2.206, 0.706, 14.54], [9.073, 8.654, 8.06], [6.926, 3.992, 13.181], [0.585, 3.316, 11.733], [7.047, 0.184, 10.635], [10.188, 4.384, 10.831], [3.852, 1.169, 16.46], [2.493, 8.331, 11.2], [6.239, 7.208, 10.626], [6.599, 2.401, 12.931], [1.951, 4.022, 12.332], [0.035, 5.171, 9.462], [6.342, 1.71, 7.451], [2.511, 9.424, 8.274], [1.383, 8.343, 5.764], [0.634, 6.85, 12.324], [2.467, 2.821, 7.211], [5.47, 8.047, 7.144], [5.261, 2.635, 6.635], [5.596, 2.042, 14.216], [9.355, 0.16, 6.401], [1.267, 4.969, 6.415], [10.402, 2.577, 6.325], [9.43, 6.233, 8.801], [3.481, 10.419, 5.616], [10.253, 1.352, 8.575], [1.632, 10.293, 9.387], [5.397, 6.556, 9.359], [2.72, 5.62, 6.094], [2.638, 9.679, 14.364], [6.669, 6.152, 11.768], [5.738, 1.724, 8.992], [5.18, 8.192, 11.358], [8.262, 0.123, 11.768], [7.583, 8.795, 5.816], [6.082, 9.27, 6.28], [5.672, 1.008, 10.46], [3.903, 9.17, 11.564], [9.09, 7.728, 9.351], [2.229, 6.995, 5.33], [8.244, 9.323, 12.616], [9.071, 9.065, 6.472], [2.196, 9.582, 5.045], [10.35, 8.194, 10.272], [1.453, 8.596, 7.37], [3.56, 4.339, 5.428], [7.628, 7.793, 10.036], [3.37, 10.364, 7.256], [9.684, 0.293, 10.905], [4.518, 7.212, 8.153], [3.714, 2.834, 6.114], [1.338, 8.805, 13.904], [10.21, 3.078, 13.085], [0.529, 7.423, 13.833], [6.126, 5.431, 13.129], [3.184, 9.028, 15.826], [0.396, 0.801, 9.947], [5.619, 2.19, 11.611], [3.457, 1.497, 5.185], [0.334, 9.636, 19.928], [3.838, 1.862, 20.136], [2.166, 5.665, 18.019], [9.001, 0.562, 18.21], [5.605, 0.482, 18.002], [7.337, 0.39, 21.517], [5.598, 3.156, 18.3], [7.333, 9.636, 19.93], [2.368, 3.453, 15.2], [10.465, 6.073, 16.996], [2.163, 3.164, 18.106], [5.585, 6.797, 21.948], [7.223, 4.44, 17.879], [3.836, 0.388, 21.515], [9.003, 1.928, 16.718], [7.264, 9.839, 17.753], [1.996, 7.18, 16.685], [2.085, 8.227, 20.412], [9.086, 2.98, 20.432], [9.084, 4.354, 21.902], [2.087, 1.54, 21.952], [9.128, 7.461, 16.388], [5.586, 8.227, 20.412], [0.256, 9.913, 17.842], [1.875, 1.749, 16.239], [5.712, 1.971, 16.46], [5.869, 6.998, 16.442], [3.935, 4.66, 17.714], [3.791, 9.981, 17.734], [7.335, 5.646, 21.527], [3.835, 5.647, 21.526], [5.479, 8.463, 17.996], [9.085, 6.796, 21.948], [5.584, 9.601, 21.879], [9.503, 7.353, 14.38], [2.083, 4.354, 21.901], [5.586, 2.978, 20.433], [5.622, 5.73, 18.074], [0.085, 3.294, 16.191], [3.892, 6.416, 16.367], [0.335, 5.646, 21.525], [4.759, 3.814, 16.075], [3.833, 4.386, 19.947], [0.336, 0.39, 21.516], [1.988, 0.462, 17.947], [7.898, 1.477, 12.711], [1.367, 6.309, 14.739], [0.334, 4.388, 19.946], [5.585, 4.355, 21.901], [7.336, 4.388, 19.946], [2.193, 8.446, 18.282], [0.336, 1.865, 20.137], [9.088, 9.599, 21.88], [2.084, 6.796, 21.946], [7.32, 8.505, 16.148], [3.836, 7.11, 20.131], [0.334, 7.11, 20.129], [9.086, 8.225, 20.413], [7.717, 6.037, 16.795], [9.106, 3.41, 18.308], [2.087, 2.979, 20.432], [9.086, 1.539, 21.954], [7.335, 7.109, 20.13], [7.337, 1.864, 20.138], [0.082, 0.742, 16.251], [7.402, 0.735, 16.217], [0.52, 4.398, 17.872], [5.588, 1.539, 21.955], [2.086, 9.601, 21.881], [7.444, 3.23, 16.327], [9.02, 8.484, 18.234], [3.831, 9.635, 19.928], [1.034, 2.041, 10.8], [4.02, 3.492, 14.087], [1.36, 6.123, 9.915], [0.756, 4.325, 14.278], [0.394, 8.536, 16.4], [3.729, 9.524, 13.143], [3.2, 5.085, 11.568], [7.778, 7.997, 13.639]]}, "structure_after_r2SCAN": {"cell_angstrom": [10.5, 10.5, 27.0], "elements": "Si O O O O Si O Si O O O O O O O O Si O O O O Si Si O Si Si Si Si O O O O O O O O O Si O O O Si Si O O O Si O Si Si Si Si O O Si O O O O O O O Si Si O O Si Si O Si O O O O O O O Hf O O O O O O Hf Hf Hf Hf Hf Hf Hf O O Hf Hf Hf Hf Hf Hf Hf Hf Hf Hf O O O O O Hf O O O Hf O O Hf O O O O O O O O O O O O O Hf O O Hf O O O O O Hf O O O O O O In O In O O Li Li", "tags": "00000110011001011111111110001000100000011011111001110100100101001111111022111212111212111222212111111221221221112122111222122212221122221112211211111111", "positions_angstrom": [[9.438, 1.567, 7.181], [3.667, 6.087, 7.341], [10.252, 8.343, 5.561], [7.912, 2.169, 7.334], [0.241, 3.894, 8.462], [1.223, 7.398, 10.803], [6.439, 6.203, 14.282], [0.986, 3.529, 7.089], [6.335, 0.138, 7.096], [4.643, 4.831, 12.832], [4.423, -0.106, 10.635], [3.45, 8.221, 8.864], [4.907, 9.695, 5.204], [2.435, 0.519, 14.395], [9.073, 8.654, 8.06], [7.018, 3.798, 13.109], [0.607, 3.289, 11.695], [7.115, 0.072, 10.553], [10.24, 4.4, 10.826], [4.049, 0.863, 16.359], [2.554, 8.283, 11.136], [6.299, 7.071, 10.557], [6.723, 2.214, 12.849], [2.012, 3.902, 12.309], [0.05, 5.174, 9.438], [6.342, 1.71, 7.451], [2.511, 9.424, 8.274], [1.383, 8.343, 5.764], [0.793, 6.71, 12.197], [2.467, 2.821, 7.211], [5.47, 8.047, 7.144], [5.261, 2.635, 6.635], [5.746, 1.75, 14.108], [9.355, 0.16, 6.401], [1.267, 4.969, 6.415], [10.402, 2.577, 6.325], [9.43, 6.233, 8.801], [3.481, 10.419, 5.616], [10.253, 1.352, 8.575], [1.656, 10.283, 9.385], [5.429, 6.493, 9.286], [2.72, 5.62, 6.094], [2.802, 9.464, 14.25], [6.71, 5.929, 11.616], [5.755, 1.696, 8.989], [5.252, 8.038, 11.309], [8.329, -0.031, 11.693], [7.583, 8.795, 5.816], [6.082, 9.27, 6.28], [5.737, 0.893, 10.404], [3.999, 9.039, 11.478], [9.122, 7.723, 9.344], [2.229, 6.995, 5.33], [8.29, 9.169, 12.539], [9.071, 9.065, 6.472], [2.196, 9.582, 5.045], [10.402, 8.16, 10.252], [1.453, 8.596, 7.37], [3.56, 4.339, 5.428], [7.664, 7.742, 10.029], [3.37, 10.364, 7.256], [9.737, 0.173, 10.852], [4.518, 7.212, 8.153], [3.714, 2.834, 6.114], [1.46, 8.663, 13.796], [10.244, 3.041, 13.053], [0.708, 7.248, 13.708], [6.223, 5.229, 13.003], [3.35, 8.762, 15.68], [0.413, 0.769, 9.921], [5.698, 2.048, 11.572], [3.457, 1.497, 5.185], [0.552, 9.218, 19.744], [4.056, 1.444, 19.953], [2.352, 5.295, 17.852], [9.208, 0.16, 18.03], [5.828, 0.09, 17.826], [7.555, -0.028, 21.333], [5.813, 2.754, 18.123], [7.551, 9.218, 19.746], [2.574, 3.269, 15.21], [10.682, 5.614, 16.693], [2.364, 2.787, 17.973], [5.803, 6.379, 21.764], [7.422, 4.035, 17.698], [4.054, -0.029, 21.332], [9.214, 1.516, 16.534], [7.474, 9.45, 17.573], [2.222, 6.812, 16.517], [2.303, 7.81, 20.229], [9.304, 2.563, 20.249], [9.302, 3.937, 21.718], [2.305, 1.122, 21.768], [9.33, 7.055, 16.234], [5.804, 7.809, 20.229], [0.479, 9.524, 17.674], [2.07, 1.437, 16.132], [5.929, 1.595, 16.282], [6.074, 6.629, 16.315], [4.132, 4.287, 17.542], [3.989, 9.642, 17.579], [7.553, 5.229, 21.343], [4.053, 5.229, 21.343], [5.705, 8.078, 17.843], [9.303, 6.378, 21.764], [5.802, 9.183, 21.696], [9.682, 7.112, 14.238], [2.301, 3.937, 21.718], [5.805, 2.561, 20.25], [5.824, 5.333, 17.926], [0.302, 2.874, 16.059], [4.102, 6.069, 16.22], [0.553, 5.228, 21.342], [5.046, 3.507, 15.923], [4.052, 3.969, 19.764], [0.554, -0.028, 21.332], [2.19, 0.108, 17.809], [8.031, 1.328, 12.625], [1.615, 6.143, 14.554], [0.552, 3.97, 19.762], [5.803, 3.937, 21.717], [7.554, 3.971, 19.763], [2.411, 8.079, 18.109], [0.554, 1.447, 19.953], [9.306, 9.182, 21.697], [2.302, 6.378, 21.762], [7.545, 8.126, 15.976], [4.054, 6.692, 19.947], [0.552, 6.692, 19.945], [9.304, 7.808, 20.229], [7.918, 5.643, 16.636], [9.314, 3.004, 18.133], [2.305, 2.561, 20.249], [9.304, 1.121, 21.771], [7.553, 6.692, 19.946], [7.556, 1.447, 19.954], [0.317, 0.347, 16.093], [7.608, 0.338, 16.033], [0.726, 4.011, 17.709], [5.806, 1.121, 21.771], [2.305, 9.184, 21.697], [7.671, 2.834, 16.15], [9.238, 8.069, 18.067], [4.049, 9.217, 19.744], [1.025, 2.011, 10.77], [4.178, 3.228, 13.997], [1.409, 6.106, 9.78], [0.941, 4.13, 14.269], [0.596, 8.137, 16.263], [3.912, 9.325, 13.07], [3.244, 5.021, 11.612], [7.898, 7.904, 13.68]]}, "run_times": ["melt and quench of 2 cells with the learned potential PET-MAD, 64 runs (152 atoms): 3,425 to 6,943 s each on 4 vCPUs (AMD EPYC, Intel Xeon).", "r²SCAN relaxation, 128 runs (152 atoms): 103 to 882 s each on 16 vCPUs (AMD EPYC, Intel Xeon).", "HSE06 single point, 4 runs (152 atoms): 341 to 690 s each on 16 vCPUs (AMD EPYC, Intel Xeon)."]}